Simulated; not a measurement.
{"formula": "ZnSeO3", "space_group": "Pnma", "property": "band gap", "method": {"name": "HSE06, without phonons or spin–orbit coupling, but for the values that name the coupling", "program": "dft"}, "notes": ["HSE06's band edges were sought on its k-mesh, at points where the ground state's bands lie at or near their edges, and where its own levels pointed to a narrower gap. So a place that symmetry doesn't fix is usually taken from those bands, and is only rough.", "Coordinates of k are in the reciprocal axes of the conventional cell.", "The remaining notes are on the crystal's structure and ground state.", "A real form can lie above another if it is made at high pressure or temperature. DFT can also misrank two forms, as r²SCAN puts rutile above anatase, and hcp Co above bcc."], "caution": "The crystal's structure or ground state is in some doubt; see the notes after the results.", "values": {"band_gap_eV": 5.18, "gap_type": "indirect", "valence_top_at": "zone-boundary point k = (0, 0.5, 0)", "conduction_bottom_at": "near k = (0.24, 0, 0)", "least_direct_gap_eV": 5.39, "least_direct_gap_at": "near k = (0.2, 0, 0)", "band_gap_with_spin_orbit_eV": 5.17}, "structure": {"cell": {"a": 5.929, "b": 7.661, "c": 5.046}, "sites": [["Zn", "4a", 0, 0, 0], ["Se", "4c", 0.0271, 0.25, 0.484], ["O", "4c", 0.0743, 0.25, 0.8203], ["O", "8d", 0.1878, 0.0777, 0.3679]], "relaxed_in": "r²SCAN", "starting_structure": "a calculated one from the Materials Project"}, "ground_state": {"method": "r²SCAN", "program": "dft", "energy_above_hull_meV_per_atom": 44, "band_gap_eV": 4.19, "magnetic_order": "none"}, "notes_on_the_results": {"notes": ["The gap with spin–orbit coupling is HSE06's, less the 0.01 eV that the coupling takes from the gap in r²SCAN on this structure.", "The remaining notes are on the crystal's structure and ground state.", "The crystal lies 44 meV per atom above another structure of this formula, a measured one (COD 9017370) in space group Pbca."], "on_the_method": {"known_error": "In our tests on crystals other than halides to which it gave 4 to 6 eV, HSE06 missed 14 measured band gaps by 0.4 eV on average, nearly always too narrow, and 28 edges of absorption by as much, either way."}}, "run_times": {"this_property": ["HSE06 single point with band energies (20 atoms, 24 k-points, bands at 7 k-points): 28 s on 16 vCPUs (AMD EPYC).", "r²SCAN+SOC single point with band energies (20 atoms, 54 k-points, with a search for the band edges over many further k-points): 10 s on 16 vCPUs (AMD EPYC).", "Together these used 10 vCPU-minutes.", "Of these, the runs added for a study of the band edges with spin–orbit coupling (methods run: r²SCAN+SOC) used 2.7 vCPU-minutes.", "A calculation may also rest on runs that weren't added for it."]}}